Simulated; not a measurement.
{"formula": "BaAgGa2Ge", "space_group": "Imm2", "property": "optical response and colour of a metal", "method": {"name": "r²SCAN", "program": "dft", "known_error": "In our tests on 21 metals, its reflectance near 633 nm missed the measured one by 4 percentage points in the median, but by 19 to 28 in copper, TiN and AuAl₂, and in an earlier test by 38 in VN."}, "notes": ["The spectrum is that of independent particles, without local fields or spin–orbit coupling. The free electrons' damping isn't calculated, but taken as 0.1 eV. The transitions between bands are smeared by 0.1 eV, and their lifetimes, which would smooth peaks and dips, are left out.", "A reflectance is a flat surface's at normal incidence, and the colour is that of its mirror reflection in daylight. They and ε are means over polarisations. The film is free-standing and has that mean ε, and the sunlight is AM1.5G. The sphere is far smaller than the wavelength, and a value for a range is a mean over photon energy.", "r²SCAN puts the filled d bands of Ag too high, so any transitions from them begin too low, in a true metal by some tenths of an eV.", "The lowest plasmon is taken as the first energy at which ε₁ rises through zero with an ε₂ under 2, or under 5 if that zero is sharp. The strongest peak of energy loss can lie far higher. Over 8 eV ε₁ often grazes zero, so the plasmon can be many eV wide, and another zero could have counted. Its energy hasn't been tested against measurement."], "structure": {"cell": {"a": 4.47, "b": 4.624, "c": 11.001}, "sites": [["Ba", "2a", 0, 0, 0], ["Ag", "2b", 0, 0.5, 0.251], ["Ga", "2a", 0, 0, 0.6205], ["Ga", "2b", 0, 0.5, 0.7467], ["Ge", "2a", 0, 0, 0.383]], "relaxed_in": "r²SCAN", "starting_structure": "a calculated one from the Alexandria database"}, "values": {"unscreened_plasma_energy_of_free_electrons_eV": 3.94, "least_unscreened_plasma_energy_over_polarisations_eV": 3.25, "polarisation_of_plasmon_and_onset": "along a", "lowest_plasmon_eV": 11.95, "interband_onset_eV": null, "reflectance_percent": {"450 nm": 54, "550 nm": 58, "633 nm": 53, "650 nm": 52}, "permittivity_at_633_nm": {"ε1": 7.4, "ε2": 22}, "interband_ε2": {"0.5 eV": 50, "0.75 eV": 38, "1 eV": 23, "1.25 eV": 22, "1.5 eV": 19, "2 eV": 23, "3 eV": 16, "5 eV": 6.4}, "colour_CIELAB": {"L*": 80, "a*": -2, "b*": 2, "C*": 3}, "sunlight_absorbed_by_an_opaque_piece_percent": 44, "daylight_through_a_10_nm_film_percent": 19, "width_of_hyperbolic_range_eV": 0.0, "absorption_of_a_small_sphere_in_water_um2_per_um3": {"400 to 700 nm": 13, "700 to 1350 nm": 6.2}, "mean_interband_ε2_from_800_to_2500_nm": 29}, "ground_state": {"method": "r²SCAN", "program": "dft", "energy_above_hull_meV_per_atom": 28, "magnetic_order": "none"}, "notes_on_the_results": {"notes": ["The free electrons' plasma energy is 3.94 eV (4.6 along a, 3.9 along b and 3.3 along c). The plasmon is given for light polarised along a, where the crystal conducts best. That polarisation's ε₁ first rises through zero at 1.34 eV, but with an ε₂ of 15 that is too damped to count as a plasmon. The lowest zero that is sharp, or has little loss, is the plasmon at 11.95 eV.", "Up to 8 eV, the mean ε₂ of the transitions between bands has local peaks of 48 at 0.6 eV and 25 at 2.1 eV. For light polarised along a, the ε₂ of the transitions between bands is already over 1 at 0.3 eV, the lowest energy that is looked at, so no onset is given. A clear window, in which it stays under 1 just above the plasmon, is looked for only where the plasmon lies under 5 eV.", "At 633 nm, by axis, ε is 16 + 22i along a, 9.9 + 22i along b and −3.9 + 23i along c. Depending on the polarisation, it reflects 50% along a, 51% along b and 59% along c, a contrast of 9 points.", "The absorption of a small sphere of it in water has no strong, clear peak between 0.5 and 5 eV, but rises to 84 μm² per μm³ by 5 eV. The sphere's plasmon needs ε₁ near −3.5 and a small ε₂.", "From 0.38 eV to 1.33 eV, ε₁ is negative for one polarisation and positive for another, and that is the widest of several such stretches. But to count as hyperbolic it has to be larger in size than ε₂ in both, and no such range is 0.05 eV wide. Within that stretch it comes nearest at 0.72 eV, where ε is −27 + 40i along a, −25 + 47i along b and 12 + 44i along c."]}, "run_times": {"this_property": ["r²SCAN single point with independent-particle optics (5 atoms, 576 k-points, 38 empty bands, k·p interpolation between the k-points): 13 min on 4 vCPUs (AMD EPYC)."]}}